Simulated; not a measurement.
{"formula": "MnIF", "space_group": "P2_1/c", "property": "electric field gradients and quadrupole couplings", "method": {"name": "r²SCAN+U+rVV10 (U = 1.7 eV on Mn)", "program": "dft", "known_error": "In our tests on 74 crystals, none a known magnet or with a U, 83 quadrupole couplings lay typically 10% from the measured ones, but small ones can be far off, and in four salts with nearly degenerate d orbitals Fe's Mössbauer splittings were mostly 1.6 to 3 times too large."}, "notes": ["The gradients are for atoms at rest. Vzz is the tensor's principal value of largest size. A coupling is the size of eQVzz/h, for the isotope's tabulated quadrupole moment Q (Stone, IAEA, INDC(NDS)-0833, 2021).", "Spin–orbit coupling is left out, which can move the gradients at and beside I. In our tests it moved some heavy elements' by next to nothing, and Bi's in Bi₂Se₃ by over half.", "The gradients are those of the magnetic state, whose order, uneven filling of the orbitals or slight distortion can give a site a gradient or an asymmetry that the structure's symmetry forbids. Where it makes a site's atoms differ, the largest is given. An NQR line leaves out the hyperfine field of that order, which would split it.", "The remaining notes are on the crystal's structure and ground state.", "In our tests on five chlorides and bromides, the gap in r²SCAN with a U was up to 1.5 eV too narrow. We have tested no fluoride, whose gap may be several eV too narrow.", "With spin–orbit coupling a gap in r²SCAN+U+rVV10 is usually too narrow, so it needn't be nearer the real one than the gap without.", "r²SCAN+U+rVV10 can choose the wrong magnetic order, or give one to a crystal that really has none."], "caution": "Some of these results are doubtful; see the notes after them.", "structure": {"cell": {"a": 6.755, "b": 7.125, "c": 6.333, "beta": 110.11}, "sites": [["Mn", "4e", 0.02, 0.1347, 0.228], ["I", "4e", 0.3095, 0.0752, 0.6817], ["F", "4e", 0.097, 0.6366, 0.6301]], "relaxed_in": "r²SCAN+U+rVV10 (U = 1.7 eV on Mn)", "starting_structure": "a calculated one from the Alexandria database"}, "values": {"sites": {"Mn": {"Vzz_1e21_V_per_m2": -3.1, "asymmetry": 0.7, "isotope": "55Mn", "quadrupole_coupling_size_MHz": 24.8, "highest_NQR_line_MHz": 6.88}, "I": {"Vzz_1e21_V_per_m2": -6.8, "asymmetry": 0.81, "Vzz_axis": "at 62° to its shortest bond (to Mn)", "isotope": "127I", "quadrupole_coupling_size_MHz": 113, "highest_NQR_line_MHz": 30.9}, "F": {"Vzz_1e21_V_per_m2": -5.33, "asymmetry": 0.16}}}, "ground_state": {"method": "r²SCAN+U+rVV10", "program": "dft", "energy_above_hull_meV_per_atom": 53, "magnetic_order": "antiferromagnetic"}, "notes_on_the_results": {"notes": ["By Löwdin's projections, I's p orbital along the axis of Vzz holds 1.87 electrons, and the two across it 1.83 each on average. These counts move charge from anions to cations, so they compare only between sites with like neighbours, and to about 0.03 electron. In our tests an imbalance of under 0.2 electron followed the gradient poorly.", "Where the asymmetry is near 1, Vzz's sign and axis say little.", "The remaining notes are on the crystal's structure and ground state.", "The ground state's band edges weren't searched for again with spin–orbit coupling, so its gap with that may be too wide."]}, "run_times": {"this_property": ["r²SCAN+U+rVV10 single point with electric field gradients (24 atoms, 72 k-points, spin-polarised): 62 s on 16 vCPUs (Intel Xeon).", "r²SCAN+U+rVV10 single point (24 atoms, 72 k-points, spin-polarised): 53 s on 16 vCPUs (Intel Xeon).", "Together these used 31 vCPU-minutes."]}}